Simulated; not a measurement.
{"title": "Selective deposition: Al(iBu)₃ [triisobutylaluminium] on a layer of the inhibitor aniline on bare Ru(0001)", "layer": {"each_molecule_binds_by": "aniline → C₆H₆N* + ½ H₂", "molecules_in_the_full_cell": 3, "molecules_per_nm2": 1.9, "note": "The layer is taken as given here, whether or not it would form and last at a process's temperature."}, "notation": "A star marks what is bound to the surface, and an inhibitor's group is written as its formula in square brackets.", "series": [{"series": "Selective deposition: Al(iBu)₃ [triisobutylaluminium] on a layer of aniline on each surface", "what_changes": "the surface"}, {"series": "Selective deposition: each precursor on a layer of aniline on bare Ru(0001)", "what_changes": "the precursor"}, {"series": "Selective deposition: Al(iBu)₃ [triisobutylaluminium] on a layer of each inhibitor on bare Ru(0001)", "what_changes": "the inhibitor"}], "method": {"slab": "The slab was cut from the bulk crystal, with 4 atomic layers. The lowest 2 are held at the bulk's places. Its pattern was then repeated in a wider cell. Learned potentials proposed the layer's packing. For this record DFT relaxed all but the 50 held atoms of the slab's 139 (Ru₁₀₀C₁₈H₁₈N₃), in a periodic cell of 13.49 by 13.49 Å at 120° (1.57 nm²) that is 27.5 Å high. Those atoms and that height are the full layer's.", "dft": "Plane-wave PAW DFT, with a cutoff of 510 eV (around which the plane waves fade out), a 2×2 mesh of k-points shifted from Γ by 0.5 and 0.5 of a step, Gaussian smearing of 0.2 eV and a dipole correction. Each gas is one molecule in a box, at the same cutoff. Structures were converged on r²SCAN+rVV10's own forces, to 0.05 eV/Å, or at worst 0.1, unless a doubt says otherwise, by our optimiser, in which a learned potential only chooses the next point. Each energy is then a single point with a search for lower electronic states, magnetic ones included. The values in optB88-vdW and rev-vdW-DF2 are such single points on r²SCAN+rVV10's structures, and not those methods' own minima or saddles. The values on a finer k-mesh are single points on the same structures.", "search": "The structures were proposed by the potential PET-MAD (PET-MAD-S 1.6, learned from r²SCAN without spin), with D3(BJ) added. For binding, the whole precursor was dropped on the layer from up to 32 starts, and the lowest were briefly annealed with the layer. A reaction's own start counts as bound too, unless the potential's way in to it has a hump that would hinder it. A lower start behind such a hump is noted, or listed as a reaction if it binds by over 1.8 eV. Each search's energies count from the lowest, in DFT, of a few forms of the layer alone, among them any lower one that it had itself made. These reactions were searched, unless a note says otherwise: the sort that is fastest on the clean face and up to two others, at the roomiest places that the layer leaves, and the likeliest of a few sorts of attack on the inhibitor. For each, the precursor was lowered into the layer from up to 32 starts, held with its bonds half made, and annealed. The lowest structures were climbed to saddles, or scanned along those bonds. Where the top was low, the precursor was also drawn back out by stages, to look for a higher point on its way in. DFT then converged the best path's top and its products, but didn't follow the path between them. A saddle has a negative curvature in DFT along the reacting bonds, and may have soft unstable motions besides. Where none was reached, the top is a structure that springs held, without the springs' energy, which can lie above or below the true saddle. Where the way in has a top too, the values are for the one whose free energy at 500 K is estimated to be higher, and each rate takes whichever is higher by its own method and temperature. A second learned potential also annealed some of the best structures, and its structure is used where DFT found that clearly lower. A lower pose or path, or another reaction altogether, may exist.", "states": "All of these are r²SCAN+rVV10's, unless a key names another method. An atom's number is its place in the cell, and a bonded neighbour is any atom within about 1.3 times the sum of the covalent radii, which at a saddle can be a mere contact. Energies count from the surface before the step, with any arriving gas far away. Bader's charges are left out where their basins were doubtful, and on a slab with covalent bonds between like atoms, where their signs can mislead. Löwdin's are on another scale, and are too positive by the electrons that their orbitals miss, as their mean shows. The dipole is the whole cell's, and is positive where its positive end is on top. The room above a site is the mean distance to the inhibitors' nearest heavy atom from points 1.5, 3 and 4.5 Å above it, each counted up to 6 Å. Positions are those of the precursor and the atoms that hold it, with the vacuum along +z.", "rates": "Rates are by transition-state theory, from each named method's energies on r²SCAN+rVV10's structures, with a value for each temperature. The spread is the range of the methods' logarithms. rev-vdW-DF2 and optB88-vdW are close kin, so their agreement shows little. Gases are ideal, with their translation, rigid rotation, symmetry number and spin. Estimated vibrations come from a rule of ours, which turns a gas's rigid motions into soft vibrations and is fitted to calculated ones, so their prefactors are only typical ones. On 919 calculated states, most of them outside that fit, it misses the free energy's thermal part by 12% on average (about 13-fold in a rate at 280 °C), and by far more with bulky ligands, so it's shifted to match a like calculated state where there is one. For a bulky precursor that is bonded or reacting on an insulator's layer, that shift instead comes from fits of ours to how tightly its structure is held, made on about 4,000 calculated states. With each face left out in turn, they miss those states' thermal part by 5% on average (about threefold in a rate at 250 °C). They're less sure in the most crowded states, and at a top that is no saddle. On a conductor's layer the same fits are used, and are less sure, since they were made on insulators. They're corrected there by half of their mean miss on the clean face, for that precursor or else for others. Every site is taken to cover 0.2 nm², to match the calculated one, to ignore its neighbours and to trap each molecule that strikes it while it's empty. Desorption follows from that by detailed balance. “At once” marks a constant over kT/h, about 10¹³ s⁻¹, where this theory fails and no spread is given. A reaction's rate is how fast an unreacted site is converted for good, if that were its only reaction. A product can fall back until its by-product leaves, or until a further step uses it up, which is assumed to take a second. Only the time that a site spends unreacted is counted, so a rate can exceed that step's. An H atom that splits off an arriving molecule on a metal is assumed not to return. The rate includes the wait for a molecule, so it can't exceed the collisions, and methods that all reach that limit may still differ on the barrier. Tunnelling, other conformers and a weakly bound molecule's free gliding are left out, so the spread isn't the whole error. These are single steps on an ideal face, and not rates of growth."}, "known_errors": ["This method's transition states missed our check against measurements: r²SCAN+rVV10 put 18 of 19, mostly of small molecules on silicon and metals, lower against the gas than experiments do, and was off by 0.38 eV on average (76% of their mean size, or 3.7 decades in a rate at 250 °C), and rev-vdW-DF2 by 0.30 eV (59%). A second check judged r²SCAN+rVV10's mean errors by pass marks that we fixed beforehand. Its measurements are mostly of small molecules, and its desorptions mostly of weakly bound ones, near 200 K. The 55 free-energy barriers to desorption from metals were 22% off, mostly too high, which passes, but is no better than guessing one value for all (rev-vdW-DF2 was 30% off, mostly too low, and misses). Without Au and Ag r²SCAN+rVV10's error is 32%, which would miss. The 31 on bare oxides and graphite were 18% off, which passes (rev-vdW-DF2 was 29% off, and misses). The 20 prefactors of desorption were 1.5 decades off, mostly too high, which only just passes, but is no better than guessing one value for all. The 16 free-energy barriers to a first reaction on metals were 26% off, mostly too low, which misses (rev-vdW-DF2 was 26% off, mostly too low, and misses). The 14 free-energy barriers to a layer's decomposition on metals were 51% off, mostly too high, which misses, and is no better than guessing one value for all (rev-vdW-DF2 was 50% off, and misses). The worst was four times too high, in a perfect layer that left its fragments no free site, and 3 more layers gave no value. The 10 chances that a precursor reacts at a collision were 4.2 decades off, too high in 8, which misses, and is no better than guessing one value for all (rev-vdW-DF2 was 4.0 decades off, too high in 8, and misses). About half of those references are our estimates from the dose that saturates a face, whereas the calculation is for its best site. The 12 chances that H₂ or CH₄ reacts at a collision with a metal were 1.6 decades off, too high in 12, which passes (rev-vdW-DF2 was 1.0 decades off, too high in 10, and passes). The 43 full layers' densities were 27% off, which misses. On metals the outcome was right for 42 of 43 molecules that react on heating, and 18 of 27 that leave whole, which misses. Another 5 of its slowest cases hadn't ended. No rate was checked for a precursor of Mo, Ru or Hf, on a native oxide, or for any precursor on a layer.", "The layer is one packing in a small periodic cell, on an ideal slab, and a missing molecule repeats in every cell. A real layer has a range of gaps, and boundaries and dirt, and can spread aside to make room. A co-reactant can also change it, as by hydrolysing a silane's remaining ligands. So these numbers don't say whether a real film grows. No barrier in a layer has been checked against a measurement.", "Forty cases on layers were searched again, from another seed and with twice the effort. In r²SCAN+rVV10, 76 bound states moved by 0.06 eV on average (5% of the binding), and three were lower by 0.2 to 0.9 eV. 126 reactions' tops moved by 0.15 eV (13% of their mean distance from the gas's level): 12 were lower by 0.2 to 1.3 eV, and 14 higher by 0.2 to 1.0. So the fastest rate at 250 °C moved over a hundredfold on 17 of 75 faces. Both searches share their potentials and their rules for sites, and can miss the same path.", "Outside the rates, energies are electronic ones, extrapolated to no smearing, with no zero-point, thermal or entropy terms and no spin–orbit coupling. They hold for this slab and coverage, and the slab's size wasn't varied for this case.", "These are calculated steps on ideal slabs, and no forecast of whether or where a film grows, even where the methods agree. A rule that we built on such steps called 22 of 50 published cases of selective deposition rightly (44%), where always saying “no selectivity” gets 25."], "on_the_full_layer": {"the_layer_alone": {"room_above_the_roomiest_site_Å": 3.2, "work_function_eV": 3.72, "dipole_e_Å": 1.22}, "binding": {"value": {"quantity": "adsorption energy of the whole precursor, which is negative where it binds", "eV": {"r²SCAN+rVV10": -1.98, "optB88-vdW": -1.99, "rev-vdW-DF2": -1.67, "r²SCAN+rVV10 on a finer k-mesh": -1.97}, "agreement": "The slab's 3 methods with dispersion agree on the sign, and span 0.32 eV, or 16% of r²SCAN+rVV10's value."}, "held_by": "bonding of its Al to an inhibitor's N", "shortest_distances_Å": {"its Al to an inhibitor's N": 2.02}, "height_of_its_Al_above_the_undisturbed_layer's_highest_heavy_atom_Å": 1.7, "bader_charge_of_the_bound_molecule_e": 0.03}, "reactions": [{"sort": "scission of its Al–iBu bond", "equation": "Al(iBu)₃ → Al(iBu)₂* + iBu*", "outcome": "DFT converged a saddle. On the way in between the inhibitors, the potential found no hump that lay above both its own top of the reaction and a level 1.1 eV under the gas.", "doubts": ["Some of these results are doubtful; see the notes after them."], "values": [{"quantity": "energy of the saddle, from the layer and the gas apart", "eV": {"r²SCAN+rVV10": -0.6, "optB88-vdW": -0.46, "rev-vdW-DF2": -0.25, "r²SCAN+rVV10 on a finer k-mesh": -0.6}, "agreement": "The slab's 3 methods with dispersion agree on the sign, and span 0.35 eV, or 58% of r²SCAN+rVV10's value."}, {"quantity": "barrier, from the bound precursor to the saddle", "eV": {"r²SCAN+rVV10": 1.39, "optB88-vdW": 1.53, "rev-vdW-DF2": 1.42, "r²SCAN+rVV10 on a finer k-mesh": 1.37}, "agreement": "The slab's 3 methods with dispersion span 0.14 eV, or 10% of r²SCAN+rVV10's value."}, {"quantity": "reaction energy with all the products on the surface, from the layer and the gas apart", "eV": {"r²SCAN+rVV10": -1.18, "optB88-vdW": -0.99, "rev-vdW-DF2": -0.87, "r²SCAN+rVV10 on a finer k-mesh": -1.18}, "agreement": "The slab's 3 methods with dispersion agree on the sign, and span 0.31 eV, or 26% of r²SCAN+rVV10's value."}], "states": [{"state": "the reaction's top", "energy_eV": -0.6, "lengths_Å": {"Al140–C144": 2.97, "Al140–Ru97": 2.46, "C144–Ru77": 2.26}, "height_of_its_Al_above_the_undisturbed_layer's_highest_heavy_atom_Å": 0.2, "bonded_neighbours_Å": {"Ru77": "C144 2.26, 9 Ru at 2.64 to 2.83, Al140 3.04", "Ru97": "Al140 2.46, 9 Ru at 2.55 to 2.68", "Al140": "C170 2.01, C157 2.03, Ru97 2.46, Ru77 3.04", "C144": "H152 1.07, H153 1.13, C142 1.56, Ru77 2.26"}, "bader_charges_e": {"Ru77": 0.04, "Ru97": -0.66, "Al140": 2.15, "C144": -0.29}, "work_function_eV": 3.77, "dipole_e_Å": 1.17}, {"state": "the products on the surface", "energy_eV": -1.18, "lengths_Å": {"Al140–C144": 3.44, "Al140–Ru97": 2.79, "C144–Ru77": 2.17}, "height_of_its_Al_above_the_undisturbed_layer's_highest_heavy_atom_Å": 0.2, "bonded_neighbours_Å": {"Ru77": "C144 2.17, 9 Ru at 2.61 to 2.72", "Ru97": "9 Ru at 2.58 to 2.76, Al140 2.79", "Al140": "C157 2.00, C170 2.02, C116 2.34, H122 2.01, Ru92 2.53, Ru97 2.79", "C144": "H153 1.10, H152 1.13, C142 1.55, Ru77 2.17"}, "bader_charges_e": {"Ru77": 0.12, "Ru97": -0.17, "Al140": 2.21, "C144": -0.23}, "work_function_eV": 3.71, "dipole_e_Å": 1.22}], "notes_on_the_results": {"doubts": ["Its saddle wasn't followed down to the reactants and the products."]}}, {"sort": "scission of one of its C–H bonds", "equation": "Al(iBu)₃ → C₁₂H₂₆Al* + H*, by C–H scission", "outcome": "DFT converged a saddle, which in the learned potential leads from the whole precursor to the products. On the way in between the inhibitors, the potential found no hump that lay above both its own top of the reaction and a level 1.1 eV under the gas.", "values": [{"quantity": "energy of the saddle, from the layer and the gas apart", "eV": {"r²SCAN+rVV10": -0.79, "optB88-vdW": -0.61, "rev-vdW-DF2": -0.44, "r²SCAN+rVV10 on a finer k-mesh": -0.79}, "agreement": "The slab's 3 methods with dispersion agree on the sign, and span 0.35 eV, or 44% of r²SCAN+rVV10's value."}, {"quantity": "barrier, from the bound precursor to the saddle", "eV": {"r²SCAN+rVV10": 1.19, "optB88-vdW": 1.38, "rev-vdW-DF2": 1.23, "r²SCAN+rVV10 on a finer k-mesh": 1.18}, "agreement": "The slab's 3 methods with dispersion span 0.19 eV, or 16% of r²SCAN+rVV10's value."}, {"quantity": "that top less the same reaction's on the clean face, each from its own reactants apart, in its own cell and at its own best site, which needn't be the same one", "eV": {"r²SCAN+rVV10": 1.96, "optB88-vdW": 1.45, "rev-vdW-DF2": 1.74}, "agreement": "The slab's 3 methods with dispersion agree on the sign, and span 0.51 eV, or 26% of r²SCAN+rVV10's value."}, {"quantity": "reaction energy with all the products on the surface, from the layer and the gas apart", "eV": {"r²SCAN+rVV10": -1.71, "optB88-vdW": -1.43, "rev-vdW-DF2": -1.3, "r²SCAN+rVV10 on a finer k-mesh": -1.71}, "agreement": "The slab's 3 methods with dispersion agree on the sign, and span 0.41 eV, or 24% of r²SCAN+rVV10's value."}], "states": [{"state": "the reaction's top", "energy_eV": -0.79, "lengths_Å": {"C141–H145": 1.56, "H145–Ru97": 1.64, "C141–Ru97": 2.28}, "height_of_its_Al_above_the_undisturbed_layer's_highest_heavy_atom_Å": 1.7, "bonded_neighbours_Å": {"Ru97": "H145 1.64, C141 2.28, 9 Ru at 2.63 to 2.74", "C141": "H146 1.08, H147 1.12, C142 1.54, Ru97 2.28", "H145": "Ru97 1.64"}, "bader_charges_e": {"Ru97": 0.06, "C141": -0.15, "H145": -0.02}, "work_function_eV": 4.06, "dipole_e_Å": 0.91}, {"state": "the products on the surface", "energy_eV": -1.71, "lengths_Å": {"C141–H145": 2.86, "H145–Ru97": 1.84, "C141–Ru97": 2.17}, "height_of_its_Al_above_the_undisturbed_layer's_highest_heavy_atom_Å": 1.7, "bonded_neighbours_Å": {"Ru97": "H145 1.84, C141 2.17, 9 Ru at 2.59 to 2.75", "C141": "H146 1.10, H147 1.17, C142 1.55, Ru97 2.17, Ru98 2.43", "H145": "Ru97 1.84, Ru96 1.89, Ru76 1.89"}, "bader_charges_e": {"Ru97": 0.19, "C141": -0.24, "H145": -0.27}, "work_function_eV": 4.09, "dipole_e_Å": 0.89}], "positions_Å": {"the reaction's top": "Ru97 4.00 10.14 12.43; N101 -0.07 12.05 14.55; Al140 0.86 12.60 16.24; C141 3.22 10.05 14.56; C142 3.40 10.93 15.81; C143 4.86 10.96 16.28; C144 2.76 12.30 15.64; H145 4.34 10.87 13.86; H146 3.49 9.03 14.81; H147 2.12 10.02 14.36; H148 2.85 10.38 16.59; H149 5.22 9.96 16.54; H150 4.95 11.59 17.16; H151 5.52 11.36 15.50; H152 2.83 12.61 14.56; H153 3.38 13.05 16.16; C154 0.88 14.90 19.09; C155 1.56 15.11 17.75; C156 1.87 16.60 17.56; C157 0.70 14.54 16.60; H158 0.67 13.85 19.27; H159 1.50 15.26 19.92; H160 -0.07 15.45 19.12; H161 2.53 14.59 17.77; H162 2.45 17.00 18.40; H163 2.45 16.77 16.65; H164 0.95 17.18 17.48; H165 1.07 14.96 15.65; H166 -0.32 14.93 16.72; C167 -0.20 9.84 19.55; C168 0.39 11.10 18.90; C169 1.88 11.21 19.22; C170 0.12 11.14 17.39; H171 -0.04 9.83 20.63; H172 -1.27 9.76 19.36; H173 0.28 8.95 19.13; H174 -0.12 11.96 19.35; H175 2.32 12.10 18.77; H176 2.06 11.24 20.29; H177 2.41 10.34 18.82; H178 0.49 10.19 16.96; H179 -0.97 11.10 17.23"}}, {"sort": "an attack at the N that anchors the inhibitor, with a ligand going to the face's Ru", "equation": "[C₆H₆N]* + Al(iBu)₃ → iBu* + [C₆H₆N]Al(iBu)₂*", "outcome": "DFT converged a saddle.", "doubts": ["Its way in between the inhibitors wasn't followed all the way from the gas, and may have a higher point.", "Some of these results are doubtful; see the notes after them."], "values": [{"quantity": "energy of the saddle, from the layer and the gas apart", "eV": {"r²SCAN+rVV10": -1.4, "optB88-vdW": -1.33, "rev-vdW-DF2": -1.09, "r²SCAN+rVV10 on a finer k-mesh": -1.39}, "agreement": "The slab's 3 methods with dispersion agree on the sign, and span 0.31 eV, or 22% of r²SCAN+rVV10's value."}, {"quantity": "barrier, from the bound precursor to the saddle", "eV": {"r²SCAN+rVV10": 0.58, "optB88-vdW": 0.66, "rev-vdW-DF2": 0.59, "r²SCAN+rVV10 on a finer k-mesh": 0.58}, "agreement": "The slab's 3 methods with dispersion span 0.08 eV, or 14% of r²SCAN+rVV10's value."}, {"quantity": "reaction energy with all the products on the surface, from the layer and the gas apart", "eV": {"r²SCAN+rVV10": -1.41, "optB88-vdW": -1.34, "rev-vdW-DF2": -1.1, "r²SCAN+rVV10 on a finer k-mesh": -1.4}, "agreement": "The slab's 3 methods with dispersion agree on the sign, and span 0.31 eV, or 22% of r²SCAN+rVV10's value."}], "states": [{"state": "the reaction's top", "energy_eV": -1.4, "lengths_Å": {"Al140–N101": 1.93, "Al140–C144": 2.32, "C144–Ru77": 2.31}, "height_of_its_Al_above_the_undisturbed_layer's_highest_heavy_atom_Å": 1.6, "bonded_neighbours_Å": {"Ru77": "C144 2.31, 9 Ru at 2.61 to 2.74", "N101": "H108 1.03, C102 1.40, Al140 1.93, Ru78 2.27", "Al140": "N101 1.93, C170 1.96, C157 1.99, C144 2.32", "C144": "H152 1.09, H153 1.10, C142 1.53, Ru77 2.31, Al140 2.32"}, "bader_charges_e": {"Ru77": 0.09, "N101": -1.39, "Al140": 2.38, "C144": -0.5}, "work_function_eV": 3.67, "dipole_e_Å": 1.26}, {"state": "the products on the surface", "energy_eV": -1.41, "lengths_Å": {"Al140–N101": 1.91, "Al140–C144": 2.44, "C144–Ru77": 2.26}, "height_of_its_Al_above_the_undisturbed_layer's_highest_heavy_atom_Å": 1.6, "bonded_neighbours_Å": {"Ru77": "C144 2.26, 9 Ru at 2.62 to 2.74", "N101": "H108 1.03, C102 1.40, Al140 1.91, Ru78 2.27", "Al140": "N101 1.91, C170 1.96, C157 1.98, C144 2.44", "C144": "H152 1.09, H153 1.10, C142 1.54, Ru77 2.26, Al140 2.44"}, "bader_charges_e": {"Ru77": 0.1, "N101": -1.41, "Al140": 2.38, "C144": -0.35}, "work_function_eV": 3.58, "dipole_e_Å": 1.34}], "notes_on_the_results": {"doubts": ["Its saddle wasn't followed down to the reactants and the products."]}}], "rates": {"celsius": [150, 250, 350], "gas_pressure_Pa": 10, "log10_collisions_with_a_site_per_second": [4.3, 4.2, 4.2], "the_whole_molecule": {"vibrations": "estimated", "entropy_of_adsorption_J_per_mol_K_at_250_C_and_1_bar": -242, "desorption": {"log10_prefactor_per_second_at_250_C": 20.6, "arrhenius_activation_energy_eV_at_250_C": {"r²SCAN+rVV10": 1.96, "rev-vdW-DF2": 1.65, "optB88-vdW": 1.97}, "log10_rate_constant_per_second": {"r²SCAN+rVV10": [-2.7, 1.7, 4.8], "rev-vdW-DF2": [0.9, 4.7, 7.2], "optB88-vdW": [-2.8, 1.7, 4.7], "spread": [3.7, 3.0, 2.5]}}, "log10_share_of_sites_taken_if_it_did_not_react": {"r²SCAN+rVV10": [0.0, 0.0, -0.7], "rev-vdW-DF2": [0.0, -0.6, -3.1], "optB88-vdW": [0.0, 0.0, -0.6], "spread": [0.0, 0.6, 2.5]}}, "reactions": [{"equation": "Al(iBu)₃ → Al(iBu)₂* + iBu*", "note": "By r²SCAN+rVV10 at 150 °C its product mostly falls back, so its rate rests on the assumed further step, and would be higher if that is quicker.", "vibrations": "estimated", "over_its_transition_state_from_the_bound_molecule": {"log10_prefactor_per_second_at_250_C": 11.6, "log10_rate_constant_per_second": {"r²SCAN+rVV10": [-4.8, -1.6, 0.5], "rev-vdW-DF2": [-5.2, -2.0, 0.2], "optB88-vdW": [-6.4, -3.0, -0.6], "spread": [1.6, 1.4, 1.1]}}, "log10_rate_per_site_per_second_if_it_were_the_only_reaction": {"r²SCAN+rVV10": [-11.1, -9.2, -8.7], "rev-vdW-DF2": [-11.1, -9.9, -11.1], "optB88-vdW": [-13.5, -11.2, -10.3], "spread": [2.4, 2.0, 2.4]}}, {"equation": "Al(iBu)₃ → C₁₂H₂₆Al* + H*, by C–H scission", "note": "By r²SCAN+rVV10 at 150 °C its H could return within a second, so its rate holds only if that H is carried off.", "vibrations": "estimated", "over_its_transition_state_from_the_bound_molecule": {"log10_prefactor_per_second_at_250_C": 12.3, "arrhenius_activation_energy_eV_at_250_C": {"r²SCAN+rVV10": 1.08, "rev-vdW-DF2": 1.11, "optB88-vdW": 1.26}, "log10_rate_constant_per_second": {"r²SCAN+rVV10": [-0.5, 1.9, 3.6], "rev-vdW-DF2": [-1.0, 1.5, 3.3], "optB88-vdW": [-2.7, 0.2, 2.1], "spread": [2.2, 1.7, 1.5]}}, "log10_reverse_rate_constant_per_second": {"r²SCAN+rVV10": [2.1, 4.1, 5.5], "rev-vdW-DF2": [2.8, 4.7, 6.0], "optB88-vdW": [3.3, 5.1, 6.4], "spread": [1.2, 1.0, 0.9]}, "log10_chance_that_a_colliding_molecule_reacts_before_it_leaves": {"r²SCAN+rVV10": [0.0, -0.2, -1.2], "rev-vdW-DF2": [-1.9, -3.2, -4.0], "optB88-vdW": [-0.2, -1.5, -2.6], "spread": [1.9, 3.0, 2.8]}, "log10_rate_per_site_per_second_if_it_were_the_only_reaction": {"r²SCAN+rVV10": [-0.5, 1.9, 2.9], "rev-vdW-DF2": [-1.0, 0.9, 0.2], "optB88-vdW": [-2.7, 0.2, 1.5], "spread": [2.2, 1.7, 2.7]}}, {"equation": "[C₆H₆N]* + Al(iBu)₃ → iBu* + [C₆H₆N]Al(iBu)₂*, where the inhibitor's group is in square brackets", "note": "By r²SCAN+rVV10 at 150 °C its product mostly falls back, so its rate rests on the assumed further step, and would be higher if that is quicker.", "vibrations": "estimated", "over_its_transition_state_from_the_bound_molecule": {"log10_prefactor_per_second_at_250_C": 11.9, "log10_rate_constant_per_second": {"r²SCAN+rVV10": [5.1, 6.4, 7.3], "rev-vdW-DF2": [5.0, 6.3, 7.2], "optB88-vdW": [4.2, 5.6, 6.7], "spread": [0.9, 0.8, 0.6]}}, "log10_rate_per_site_per_second_if_it_were_the_only_reaction": {"r²SCAN+rVV10": [-7.6, -6.3, -6.1], "rev-vdW-DF2": [-7.7, -7.0, -8.6], "optB88-vdW": [-8.5, -7.0, -6.7], "spread": [0.9, 0.7, 2.5]}}]}}, "on_the_layer_with_one_molecule_missing": {"the_layer_alone": {"room_above_the_roomiest_site_Å": 4.9, "loewdin_charges_e": {"mean of all atoms": 0.12}, "work_function_eV": 4.07, "dipole_e_Å": 0.94}, "binding": {"value": {"quantity": "adsorption energy of the whole precursor, which is negative where it binds", "eV": {"r²SCAN+rVV10": -2.39, "optB88-vdW": -2.07, "rev-vdW-DF2": -1.92, "r²SCAN+rVV10 on a finer k-mesh": -2.38}, "agreement": "The slab's 3 methods with dispersion agree on the sign, and span 0.47 eV, or 20% of r²SCAN+rVV10's value."}, "held_by": "bonding of its Al to the face's Ru and bonding of its C to the face's Ru", "shortest_distances_Å": {"its Al to the face's Ru": 2.6}, "height_of_its_Al_above_the_undisturbed_layer's_highest_heavy_atom_Å": 0.0}, "reactions": [{"sort": "scission of its Al–iBu bond", "equation": "Al(iBu)₃ → Al(iBu)₂* + iBu*"}], "not_searched": ["No further reaction was searched, since in the learned potential the precursor reacts freely with the face itself."], "rates": {"celsius": [150, 250, 350], "gas_pressure_Pa": 10, "log10_collisions_with_a_site_per_second": [4.3, 4.2, 4.2], "the_whole_molecule": {"vibrations": "estimated", "entropy_of_adsorption_J_per_mol_K_at_250_C_and_1_bar": -247, "desorption": {"log10_prefactor_per_second_at_250_C": 20.9, "arrhenius_activation_energy_eV_at_250_C": {"r²SCAN+rVV10": 2.36, "rev-vdW-DF2": 1.89, "optB88-vdW": 2.04}, "log10_rate_constant_per_second": {"r²SCAN+rVV10": [-7.3, -1.9, 1.8], "rev-vdW-DF2": [-1.6, 2.7, 5.6], "optB88-vdW": [-3.4, 1.2, 4.4], "spread": [5.7, 4.6, 3.8]}}, "log10_share_of_sites_taken_if_it_did_not_react": {"r²SCAN+rVV10": [0.0, 0.0, 0.0], "rev-vdW-DF2": [0.0, 0.0, -1.4], "optB88-vdW": [0.0, 0.0, -0.4], "spread": [0.0, 0.0, 1.4]}}, "reactions": [{"equation": "Al(iBu)₃ → Al(iBu)₂* + iBu*"}]}}, "run_times": ["annealing of the layer with the learned potential PET-MAD and D3(BJ), 2 runs (126 to 139 atoms): 431 to 497 s each on 16 vCPUs (AMD EPYC).", "search for the precursor's poses on the layer with the learned potential PET-MAD and D3(BJ), 2 runs (166 to 179 atoms): 1,086 to 1,196 s each on 16 vCPUs (AMD EPYC).", "search for the precursor's reaction in the layer with the learned potential PET-MAD and D3(BJ), 4 runs (166 to 179 atoms): 2,436 to 4,166 s each on 16 vCPUs (AMD EPYC).", "r²SCAN+rVV10 relaxation of a molecule in the DFT code, with the learned potential PET-MAD choosing the steps (40 atoms): 83 s on 16 vCPUs (AMD EPYC).", "r²SCAN+rVV10 single point of a molecule in the DFT code, with a search for lower electronic states, 2 runs (40 atoms): 36 to 105 s each on 16 vCPUs (AMD EPYC, Intel Xeon).", "r²SCAN+rVV10 relaxation, with the learned potential PET-MAD choosing the steps, 15 runs (126 to 179 atoms): 83 to 1,322 s each on 16 vCPUs (AMD EPYC, Intel Xeon).", "anneals by molecular dynamics, and relaxations with a learned potential, and not DFT, 10 runs (166 to 179 atoms): 139 to 261 s each on one shared H100.", "r²SCAN+rVV10 single point, with a search for lower electronic states, 13 runs (126 to 179 atoms): 2,209 to 5,346 s each on 16 vCPUs (AMD EPYC, Intel Xeon).", "r²SCAN+rVV10 search for a saddle in the DFT code, with the learned potential PET-MAD choosing the steps, 7 runs (166 to 179 atoms): 499 to 4,190 s each on 16 vCPUs (AMD EPYC, Intel Xeon).", "rev-vdW-DF2 single point, with a search for lower electronic states, 12 runs (126 to 179 atoms): 730 to 4,358 s each on 16 vCPUs (AMD EPYC, Intel Xeon).", "optB88-vdW single point, with a search for lower electronic states, 12 runs (126 to 179 atoms): 780 to 4,860 s each on 16 vCPUs (AMD EPYC, Intel Xeon).", "r²SCAN+rVV10 single point, with a search for lower electronic states, 12 runs (126 to 179 atoms): 944 to 4,762 s each on 60 vCPUs (AMD EPYC, Intel Xeon).", "rev-vdW-DF2 single point of a molecule in the DFT code, with a search for lower electronic states (40 atoms): 41 s on 16 vCPUs (AMD EPYC).", "optB88-vdW single point of a molecule in the DFT code, with a search for lower electronic states (40 atoms): 54 s on 16 vCPUs (Intel Xeon)."]}